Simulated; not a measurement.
{"formula": "Sr2MnZn2As2O2", "space_group": "I4/mmm", "property": "orbital make-up of the electronic states", "method": {"name": "r²SCAN, with Löwdin's projections of the states", "program": "our DFT code", "known_error": "In our tests on 61 crystals, our DFT code and VASP agreed within 0.05 eV on a centre and 1 point on a share nine times in ten, but another choice of orbitals often changes a share by 10 to 60% of itself, and typically moves a centre by 0.1 eV, or by 0.3 for an early metal's d and 0.7 for a metal's p."}, "notes": ["Our DFT code projects the states on free atoms' orbitals, made orthogonal by Löwdin's method, and our own script averages over energy, so counts and shares are approximate.", "A shell's centre is the mean energy of the middle 80% of its filled states, over all its element's atoms, and its marks are the means around their 10% and 90% points. Its count includes its share of the bonds, so a formally empty shell has one too.", "What a shell has below the lowest energy that is counted, as in the 2s bands of N, O and F, is left out, so its count can be short.", "In our tests against measurement (in arXiv:1505.05245 and arXiv:2007.11150), r²SCAN put the d states of Zn and Cd 1.6 to 3.2 eV too high.", "Energies are from the Fermi level, and states are counted down to −12 eV, or −17 for Zn 3d and As 4s. A shell may have gaps between its marks, so its centre is a mean and needn't be a level. Weight in a distant band can pull a mark far out, and the centre too.", "Densities of states are of both spins, and are converged to about 5%, except beside narrow peaks and in dips. Those at the Fermi level are averaged over about 0.1 eV, so beside a steep edge they take in its tail.", "The empty d shell of Sr is projected on for the shares, and not for the counts.", "The d shell of Sr is wide enough to take in part of the neighbours' states, so its weight at the Fermi level can be too high.", "The remaining notes are on the crystal's structure and ground state.", "r²SCAN can give a metal moments that are too large, or that the real one lacks, and can choose the wrong order."], "caution": "Some of these results are doubtful; see the notes after them.", "values": {"filled_shells": {"Mn 3d": {"electrons_per_atom": 5.2, "centre_eV": -4.13, "lower_mark_eV": -6.4, "upper_mark_eV": -2.1}, "Zn 3d": {"electrons_per_atom": 10.0, "centre_eV": -8.87, "lower_mark_eV": -9.2, "upper_mark_eV": -8.6}, "As 4s": {"electrons_per_atom": 1.8, "centre_eV": -12.34, "lower_mark_eV": -13.3, "upper_mark_eV": -7.5}, "As 4p": {"electrons_per_atom": 4.7, "centre_eV": -4.18, "lower_mark_eV": -6.9, "upper_mark_eV": -2.3}, "O 2p": {"electrons_per_atom": 5.3, "centre_eV": -5.12, "lower_mark_eV": -6.7, "upper_mark_eV": -3.2}}, "states_at_the_fermi_level_per_eV_per_atom": 0.064, "mean_states_per_eV_per_atom_in_ranges_from_the_fermi_level": {"−1.5 to 0 eV": 0.052, "−0.3 to 0 eV": 0.056, "0 to 0.3 eV": 0.079, "0 to 1.5 eV": 0.41}, "shares_at_the_fermi_level_percent": {"Mn 3d": 19, "O 2p": 17, "Sr 4d": 11, "As 4p": 5, "As 4s": 1, "the rest": 47}, "states_at_the_fermi_level_per_eV_per_atom_of_its_element": {"Sr 4d": 0.032, "Mn 3d": 0.11, "Zn 3d": 0.001, "As 4s": 0.004, "As 4p": 0.015, "O 2p": 0.048}}, "structure": {"cell": {"a": 4.136, "c": 18.596}, "sites": [["Sr", "4e", 0, 0, 0.4124], ["Mn", "2a", 0, 0, 0], ["Zn", "4d", 0, 0.5, 0.25], ["As", "4e", 0, 0, 0.1692], ["O", "4c", 0, 0.5, 0]], "relaxed_in": "r²SCAN", "starting_structure": "a calculated one from the Materials Project"}, "ground_state": {"method": "r²SCAN", "program": "our DFT code", "energy_above_hull_meV_per_atom": 10, "magnetic_order": "antiferromagnetic"}, "notes_on_the_results": {"notes": ["Within 1.5 eV of the Fermi level the density of states, per eV and atom and averaged over about 0.1 eV, is highest (0.81) at the upper end of that range. Within 1.5 eV of the Fermi level it is lowest (0.035) at −0.80 eV.", "The rest of the states lies in shells that aren't named, such as most elements' outer s, or in no orbital, as between the atoms. At the Fermi level it is so large that the named shells are a poor description. Most metals' empty p shells aren't projected on, so their neighbours' counts and shares take in part of that weight."]}, "run_times": {"this_property": ["Our DFT code, r²SCAN single point with density of states, 2 runs (18 atoms, 243 k-points, 1,024-point k-mesh for the density of states, spin-polarised): 43 to 60 s each on 16 vCPUs (AMD EPYC).", "Of these, the runs added for the analysis of the shells (methods run: r²SCAN) used 16 vCPU-minutes.", "Of these, the runs added for the analysis of the Fermi level (methods run: r²SCAN) used 11 vCPU-minutes.", "A calculation may also rest on runs that weren't added for it."]}}